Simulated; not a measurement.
{"formula": "La(CN2)F", "space_group": "P2_1/m", "property": "lattice thermal conductivity", "of": {"temperature_K": 600}, "method": {"name": "the phonons' Boltzmann equation with three-phonon, four-phonon and isotope scattering, and wave-like tunnelling between branches, on forces from r²SCAN", "program": "The DFT code, phono3py 4.13 and FourPhonon 1.3, with our own scripts for the force constants", "known_error": "In our test of r²SCAN near 300 K on 7 crystals with such strongly damped phonons, it was typically a factor of 1.4 from the measured value, and mostly too low."}, "notes": ["The crystal is taken as perfectly ordered, and any mixing of its elements on one kind of site, as in a solid solution, would usually lower the conductivity, and greatly if their masses differ widely.", "The conductivity is a mean over directions, for the perfect lattice as it is at 0 K, whether or not that survives to this temperature.", "The force constants were fitted to the forces in 142 randomly displaced supercells, with Born charges found by perturbation theory with r²SCAN.", "The strongest bonds set the cubic forces' share, which says little of a loosely held atom.", "The carriers' medians are weighted by the heat that each mode carries, and that of the free path needn't be the product of the other two. These medians follow whichever modes still carry the heat, so more scattering can raise them.", "Branches are counted from the lowest at each wavevector.", "The phonons' mesh has 1,053 wavevectors, and a listed mode's share of the heat is that of all its equivalent wavevectors together. The modes nearest Γ also stand for the longer waves that the mesh misses, so their shares, and those of the lowest frequencies, depend on the mesh. The four-phonon rates are sampled at random, so the lifetime and share of a mode that is scattered mostly that way can be far off.", "Tunnelling between branches is in the conductivity, and is left out of the shares of the heat and of the medians.", "Wavevectors q are in the reciprocal axes of the conventional cell.", "The remaining notes are on the crystal's structure and ground state.", "The gap in r²SCAN is typically 20 to 30% too narrow, by our tests."], "caution": "Some of these results are doubtful; see the notes after them.", "structure": {"cell": {"a": 5.4, "b": 3.984, "c": 6.476, "beta": 104.59}, "sites": [["La", "2e", 0.1846, 0.25, 0.2976], ["C", "2e", 0.3377, 0.25, 0.8173], ["N", "2e", 0.1526, 0.25, 0.8951], ["N", "2e", 0.5126, 0.25, 0.7278], ["F", "2e", 0.84, 0.25, 0.4739]], "relaxed_in": "r²SCAN", "starting_structure": "a calculated one from the Alexandria database"}, "values": {"conductivity_W_per_m_K": 1.7, "conductivity_by_axis_W_per_m_K": {"a": 1.8, "b": 1.8, "c": 1.9}, "principal_conductivities_W_per_m_K": [1.2, 1.8, 2.2], "isotopically_pure_conductivity_W_per_m_K": 1.7, "conductivity_in_100_nm_grains_W_per_m_K": 1.5, "frequency_below_which_heat_is_carried_in_100_nm_grains_cm-1": {"50%": 63, "90%": 243}, "percent_of_heat_by_the_lowest_three_branches_in_100_nm_grains": 72, "lattice_thermal_diffusivity_mm2_per_s": 0.66, "isochoric_heat_capacity_MJ_per_m3_K": 2.65, "heat_carriers": {"median_free_path_nm": 8.1, "median_speed_km_per_s": 2.8, "median_lifetime_ps": 2.6, "percent_of_heat_capacity_that_carries_half_the_heat": 0.74}, "frequency_below_which_heat_is_carried_cm-1": {"50%": 55, "90%": 210}, "percent_of_heat_by_frequency_cm-1": {"0 to 50": 45, "50 to 100": 30, "100 to 150": 10, "150 to 200": 4, "200 to 250": 3, "250 to 300": 2, "300 to 350": 3, "over 350": 2}, "percent_of_heat_by_branch": {"1": 26, "2": 27, "3": 23, "4": 4, "5": 4, "6": 1, "7 to 30": 15}, "modes_that_carry_the_most_heat": [{"branch": 3, "at": "q = (0, 0, 1/9)", "equivalent_wavevectors": 2, "frequency_cm-1": 31, "speed_km_per_s": 5.4, "lifetime_ps": 18, "percent_of_heat": 3.8}, {"branch": 2, "at": "q = (0, 0, 1/9)", "equivalent_wavevectors": 2, "frequency_cm-1": 18, "speed_km_per_s": 3.7, "lifetime_ps": 31, "percent_of_heat": 3.1}, {"branch": 2, "at": "q = (0, 1/13, 1/9)", "equivalent_wavevectors": 4, "frequency_cm-1": 29, "speed_km_per_s": 3.7, "lifetime_ps": 14, "percent_of_heat": 2.7}, {"branch": 3, "at": "q = (1/9, 0, 0)", "equivalent_wavevectors": 2, "frequency_cm-1": 38, "speed_km_per_s": 6.3, "lifetime_ps": 7.4, "percent_of_heat": 2.6}, {"branch": 3, "at": "q = (0, 1/13, 0)", "equivalent_wavevectors": 2, "frequency_cm-1": 36, "speed_km_per_s": 5.4, "lifetime_ps": 6.9, "percent_of_heat": 1.7}, {"branch": 3, "at": "q = (0, 1/13, 1/9)", "equivalent_wavevectors": 4, "frequency_cm-1": 47, "speed_km_per_s": 5.2, "lifetime_ps": 4.2, "percent_of_heat": 1.6}, {"branch": 1, "at": "q = (1/9, 0, −1/9)", "equivalent_wavevectors": 2, "frequency_cm-1": 19, "speed_km_per_s": 2.8, "lifetime_ps": 22, "percent_of_heat": 1.5}, {"branch": 1, "at": "q = (1/9, 0, 0)", "equivalent_wavevectors": 2, "frequency_cm-1": 20, "speed_km_per_s": 3.5, "lifetime_ps": 13, "percent_of_heat": 1.5}], "heat_capacity_weighted_anharmonic_linewidth_percent_of_frequency": 7.7, "that_linewidth_without_four_phonon_scattering_percent": 5.0, "cubic_forces_at_classical_thermal_displacements_percent_of_harmonic": 21, "four_phonon_percent_of_heat_carrying_phonons_scattering": 22, "tunnelling_percent_of_conductivity": 27}, "ground_state": {"method": "r²SCAN", "program": "dft", "energy_above_hull_meV_per_atom": 0, "magnetic_order": "none"}, "notes_on_the_results": {"notes": ["The direction of the lowest principal value lies 35° from the normal to b and c.", "The conductivity would be 36% higher without four-phonon scattering, and unchanged in the relaxation-time approximation.", "Our own correction for the longest sound waves, which phono3py's mesh samples poorly, gives 10% of the conductivity.", "The grains' walls are taken to scatter every phonon. The conductivity in grains includes 0.47 W/(m K) of tunnelling, which was calculated again with the walls' scattering added to the modes' widths.", "Tunnelling isn't calculated again for the mean values without four-phonon scattering and with one isotope of each element, but is held at 0.47 W/(m K).", "By the fitted force constants, the lowest optical mode at Γ is 104 cm⁻¹, moving the atoms mostly along b, with 97% of its kinetic energy on La; and the lowest mode of the waves that double the cell, at q = (0, 0, 1/2), is 57 cm⁻¹, moving the atoms mostly along b, with 83% of its kinetic energy on La. A mode can be low because its atoms are heavy, so these shares needn't show which atom is held most loosely.", "At 600 K its phonons are strongly damped. Heat then also shifts their frequencies, which is left out, and can change the value by a third or more.", "A separate calculation of its harmonic spectrum, by frozen waves, found no imaginary mode at its own wavevectors."]}, "run_times": {"this_property": ["Drawing of randomly displaced supercells: 1 s on 4 vCPUs (Intel Xeon).", "r²SCAN single point, 144 runs: from 9 s (30 atoms, 2×2×2 k-mesh) to 26 s (50 atoms, 2×2×2 k-mesh) on 4 vCPUs (AMD EPYC), summing to 40 min.", "r²SCAN single point, 2 runs (50 atoms, 12 k-points): 10 to 11 s each on 16 vCPUs (AMD EPYC).", "r²SCAN DFPT permittivity and Born charges with their ground state (10 atoms, 72 k-points, further k-points of its own for the field's response): 11 s on 16 vCPUs (AMD EPYC).", "phono3py and FourPhonon, phonon Boltzmann transport with three-phonon scattering and randomly sampled four-phonon processes, after a fit of force constants to given forces (10 atoms, 1,053 three-phonon q-points): 5.2 min on 16 vCPUs (AMD EPYC).", "Together these used 4.2 vCPU-hours."]}}